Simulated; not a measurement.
{"formula": "VP3", "space_group": "Imm2", "property": "relaxed structure and formation energy", "method": {"name": "r²SCAN", "program": "dft", "known_error": "On compounds other than oxides and halides in our tests, it missed measured formation enthalpies by 0.06 eV per atom and volumes by 1.6% on average. Its competing phases and elements may have used any of our builds. Put on one zero, their energies agreed within 0.13 meV per atom in nine of ten, but about one magnetic run in fifty ended in another state."}, "notes": ["A learned potential took the relaxation's first steps, and DFT finished it. No distortion of lower symmetry was looked for, except any that an order of spins or orbitals brings, so the crystal may be unstable against one.", "The hull is built from a list of measured and predicted phases of these elements, in the same method. Most of those were relaxed by a learned potential and then loosely by DFT, which in a few left the potential's cell as it was.", "In our tests the cohesive energies of 22 transition metals missed by 0.4 eV per atom on average, and a compound carries its elements' errors in proportion.", "A label such as P1 counts that element's sites, in the structure's order.", "The formation energy is relative to bcc V and black P (measured enthalpies usually start from red P or else from white P, which lies higher).", "Our list of phases has no other structure of this formula, so none was compared."], "caution": "Some of these results are doubtful; see the notes after them.", "structure": {"cell": {"a": 3.13, "b": 7.501, "c": 4.828}, "sites": [["V", "2a", 0, 0, 0], ["P", "2b", 0, 0.5, 0.1306], ["P", "4d", 0, 0.3152, 0.7926]], "relaxed_in": "r²SCAN", "before_relaxation": {"source": "a calculated one from the Alexandria database", "space_group": "Imm2", "cell": {"a": 3.116, "b": 7.49, "c": 4.853}, "sites": [["V", "2a", 0, 0, 0], ["P", "2b", 0, 0.5, 0.1304], ["P", "4d", 0, 0.313, 0.7927]]}}, "values": {"formation_energy_eV_per_atom": -0.392, "energy_above_hull_meV_per_atom": 134, "cohesive_energy_eV_per_atom": 4.1, "band_gap_eV": 0.0, "states_at_fermi_level_per_eV_per_atom": 0.07, "unenhanced_sommerfeld_coefficient_mJ_per_K2_per_mol_of_atoms": 0.17, "density_g_per_cm3": 4.21, "volume_Å3_per_atom": 14.17, "magnetic_order": "none", "dimensions_of_bonding": 3, "is_polar": true, "nearest_neighbours_Å": {"P–P": 2.14, "V–P": 2.37}, "neighbours": {"V": "8 P (2 at 2.37, 4 at 2.52 and 2 at 2.57 Å) and 2 V at 3.13 Å [2 more P at 3.42 Å]", "P1": "2 P at 2.14 Å (81° apart) and 2 V at 2.37 Å", "P2": "1 P at 2.14 Å and 3 V (2 at 2.52 and 1 at 2.57 Å)"}, "lowest_mixture_of_other_formulas": [{"formula": "VP4", "space_group": "C2/c", "share_of_atoms": 0.625, "formation_energy_eV_per_atom": -0.446, "structure_is_from": "the Materials Project"}, {"formula": "VP2", "space_group": "C2/m", "share_of_atoms": 0.375, "formation_energy_eV_per_atom": -0.66, "structure_is_from": "the Materials Project"}], "energy_above_that_mixture_meV_per_atom": 134}, "notes_on_the_results": {"notes": ["The states at the Fermi level are averaged over about 0.1 eV. Its bands overlap so little that this average may be what gives it most of them, so they and the Sommerfeld coefficient are only rough.", "Through its 8 P, V shares faces with 2 V, and corners with 8 V.", "No lower state came from starting with parallel spins.", "It has no gap, as the valence and conduction bands overlap, by at least 0.19 eV.", "Its bands, in r²SCAN, touch or overlap only slightly, and that functional can close a real gap."]}, "run_times": {"relaxation_and_ground_state": ["The learned potential PET-OMat, first guess at the structure, which DFT may not use (4 atoms): 11 s on 4 vCPUs (AMD EPYC).", "r²SCAN single point, 4 runs (4 atoms): from 4 s (192 k-points, spin-polarised) to 9 s (576 k-points, spin-polarised, light settings) on 4 vCPUs (AMD EPYC), summing to 26 s.", "r²SCAN relaxation (4 atoms, 675 k-points, 7 steps): 13 s on 4 vCPUs (AMD EPYC).", "r²SCAN relaxation (4 atoms, 3,600 k-points, 5 steps): 14 s on 16 vCPUs (AMD EPYC).", "r²SCAN single point with band energies, 2 runs (4 atoms, 864 k-points): 5 s (bands at 31 k-points) and 11 s (bands at 555 k-points) on 4 vCPUs (AMD EPYC).", "r²SCAN single point with band energies (4 atoms, 864 k-points, bands at 1,979 k-points): 13 s on 16 vCPUs (AMD EPYC).", "Together these used 12 vCPU-minutes."]}}